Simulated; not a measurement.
{"formula": "Ag3PS4", "space_group": "Pmn2_1", "property": "point defect", "of": {"defect": "Cl on S's site", "site": ["S", "4b", 0.2202, 0.6577, 0.5694]}, "method": {"name": "HSE06 supercell at one k-point, with the atoms held where r²SCAN left them after a search in PBEsol, and corrected for its size", "program": "VASP 6.6.1, with our DFT code for the band gap and the permittivities, and pydefect 0.10.1 for the correction", "known_error": "Twenty donors' levels were 0.13 eV from measured ones on average, but the eight deeper than 0.1 eV were 0.3 off and the worst 1.2."}, "notes": ["Only the nearest neighbours are listed, so longer bonds may be left out.", "The remaining notes are on the crystal's structure and ground state.", "r²SCAN puts Cu's and Ag's filled d levels too high, so such a compound's gap is typically 0.6 to 1.1 eV too narrow, and can close."], "caution": "Some of these results are doubtful; see the notes after them.", "values": {"host_band_gap_eV": 2.24, "stable_charges": [1, -1], "transition_levels": [{"charges": "+1/-1", "above_valence_band_eV": 1.3, "below_conduction_band_eV": 0.94}]}, "structure": {"cell": {"a": 7.64, "b": 6.902, "c": 6.518}, "sites": [["Ag", "2a", 0, 0.1469, 0], ["Ag", "4b", 0.2245, 0.3006, 0.4476], ["P", "2a", 0, 0.806, 0.4711], ["S", "2a", 0, 0.0776, 0.6022], ["S", "2a", 0, 0.8084, 0.157], ["S", "4b", 0.2202, 0.6577, 0.5694]], "relaxed_in": "r²SCAN", "starting_structure": "a measured one from the Crystallography Open Database"}, "ground_state": {"method": "r²SCAN", "program": "our DFT code", "energy_above_hull_meV_per_atom": 0, "magnetic_order": "none"}, "notes_on_the_results": {"notes": ["Charges from +1 to −1 were calculated, in a supercell of 48 atoms whose images lie 9.5 Å apart. There, at one mean-value k-point, away from Γ, VASP relaxed eleven defect structures with PBEsol, and then, with r²SCAN, the best at each charge that the defect held. A relaxation stops, often at its first step in the second functional, once it is predicted to gain under 4 meV more in the first or 8 meV in the second, and that gain is counted. One that runs out of steps may have up to 50 meV left. The size correction (after Kumagai and Oba) uses a static permittivity of 8.8 to 9.7 by axis. Of three sites it is on the one that is lowest at a charge of +1, by 0.03 and 0.07 eV in PBEsol. Its other charges were started only there, and on another site its levels may differ.", "VASP then ran HSE06 on three of the defect's structures and on the perfect cell, with the atoms held. Those are the states that were stable in r²SCAN or might become so, and the hybrid hasn't tested any other charge. The valence-band top is the perfect cell's highest level, moved by r²SCAN's step from its k-point to the true top, and the gap of 2.2 eV is HSE06's by our DFT code.", "As the Fermi level rises through the gap, the defect's charge goes from +1 to −1. (+1/−1) lies 1.30 eV above the valence-band top and 0.94 eV below the conduction-band bottom. It takes more than one electron at once (negative U), and there the charge 0 lies 0.12 eV higher.", "Counting from the valence-band top, the study from r²SCAN's energies, in the same gap, has (+1/−1) at 1.25 eV.", "At a charge of +1, it has 1 P at 2.09 Å, where S had 1 P at 2.07 Å and 3 Ag at 2.52 to 2.59 Å, and 2 Ag atoms have moved 0.6 to 0.8 Å away from the defect's site. At a charge of −1, it has 3 Ag at 2.55 to 2.74 Å, where S had 1 P at 2.07 Å and 3 Ag at 2.52 to 2.59 Å, and lies 1.2 Å off the site.", "At a charge of −1 at least one starting structure didn't settle, or rearranged the whole cell, and is left out."]}, "run_times": {"this_property": ["Our DFT code, r²SCAN single point (16 atoms, 36 k-points): 15 s on 4 vCPUs (AMD EPYC).", "Our DFT code, HSE06 single point (16 atoms, 36 k-points): 75 s on 16 vCPUs (AMD EPYC).", "Our DFT code, r²SCAN single point with band energies (16 atoms, 54 k-points, bands at 4 k-points): 18 s on 4 vCPUs (AMD EPYC).", "Our DFT code, r²SCAN DFPT Γ-point phonons, permittivity and Born charges with their ground state (16 atoms, 48 k-points, further k-points of its own for the field's response): 1.9 min on 16 vCPUs (AMD EPYC).", "pydefect, finite-size charge corrections, 12 runs: 2 s each on 4 vCPUs, summing to 24 s.", "Its runs, timed or not, include those on the perfect crystal, and the semilocal search for the defect's structures."]}}